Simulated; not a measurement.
{"title": "Diffusion of Si through ZrB₂, by Zr vacancies", "series": ["Guests in ZrB₂, on the Zr site", "Si in conducting borides, oxides and phosphides, on a metal's site"], "method": "Plane-wave PAW DFT in our DFT code, in a neutral periodic cell of the ideal crystal, of fixed size, at 0 K, with no zero-point energy or spin–orbit coupling. The learned potential PET-OMat-S 1.0 proposed starting structures, and gives none of the values. r²SCAN relaxed them with quicker settings: a 2×2×2 k-mesh, a smearing of 0.2 eV, coarser grids, larger cores for a host's late metals, and plane waves that fade out around 390 eV. r²SCAN's energies are single points at those structures, on a 5×5×5 mesh (interpolated from a coarser one) with that cutoff at 390 eV and a search for lower electronic and magnetic states, and are extrapolated from a smearing of 0.1 eV to none. PBEsol, RPBE and optB86b-vdW gave single points on the coarse mesh, with spin only where r²SCAN has moments and with those structures stretched to each one's own lattice, and take r²SCAN's correction for the mesh. HSE06 did likewise at r²SCAN's lattice, for r²SCAN's lowest form and highest saddle alone, though a hybrid on so coarse a mesh is unreliable in a conductor.", "search": "The potential found 25 forms and tried 140 paths between them. r²SCAN then made 16 relaxations, screened the saddles that could matter by single points, and made 7 climbing-image elastic bands, from bent starts. No saddle's vibrations were calculated. The search allows one vacancy, within 5.8 Å of the guest, and at most one host atom on a wrong site, so it leaves out clusters of vacancies. This is diffusion through the perfect lattice, while in a real film grain boundaries are often much faster.", "definitions": "The migration barrier is the highest saddle of the lowest path found on which the guest can travel without end, over the defect's lowest form. The pair has to travel as a whole, so the vacancy must also get round the guest, or leave it and come back. A binding energy is positive where the two attract. The activation energies are the highest saddle over the lone guest on its site, with and without the cost of making the vacancy, and hold at low temperature while few guests are paired. But where a vacancy costs less than the binding energy, most guests on these sites are paired in equilibrium, so the one with equilibrium vacancies counts from the pair, and equals the migration barrier. Clusters aren't allowed for. A guest that prefers another sort of site has to pay that difference too. A removed host atom goes to a reservoir at either of two limits. Each is where the host meets that pure element (hexagonal close-packed Zr; α-rhombohedral B) or, if that comes first, where the other element's vacancies cost nothing. Each method has its own limits, which are named as in r²SCAN. These are outer bounds, which ignore antisites, the host's other compounds and any that the guest would form. A relaxation volume is by how much the defect would swell the crystal at a fixed shape (which the bulk modulus also assumes), and directions are on the conventional cell's three axes.", "known_errors": "Against measurements, the main method's activation energies with equilibrium vacancies, taken at a pure element's chemical potential or midway between the two and not at these records' narrower limits, were 51% off on average (2.25 eV, and at worst 101% too high, for Mo in MoSi₂) for 10 cases in TiC, ZrC, NbC, NiAl, MoSi₂, TiSi₂, CoSi₂ and TiN, and 9 were too high. That misses our mark for the values. The other functionals erred alike. The cell's size and the search's limits explain a part. The rest, which wasn't tested, is probably that real samples are off stoichiometry, and diffuse by clusters of defects or along boundaries. So diffusion in a real film may be many decades faster. The barrier wasn't checked apart from the other terms. In tests, a final mesh 1.6 times as dense moved 9 barriers by 0.01 eV on average (0.4% of their size, and 0.03 eV at most), and 21 vacancies' formation energies by 0.03 eV on average (1.4% of their size, and 0.13 eV at most). Cells of twice the size moved 14 barriers by 0.09 eV on average (3.0% of their size, and 0.39 eV at most), and 12 vacancies' formation energies by 0.07 eV on average (2.3% of their size, and 0.29 eV at most). VASP in our DFT code's place moved 7 barriers by 0.01 eV on average (0.3% of their size, and 0.02 eV at most), and 4 vacancies' formation energies by 0.01 eV on average (0.3% of their size, and 0.02 eV at most). The search can miss a lower path or form. Of 53 routes that a test searched again, twice as hard and with other potentials, 4 ended with a saddle or a resting form over 0.1 eV lower, and 2 with one that much higher, by up to 23% of the barrier. Binding energies are less sure in proportion. The denser mesh moved 7 of them by 0.03 eV on average (9% of their size, and 0.06 eV at most), and the larger cells moved 10 by 0.04 eV (10%, and 0.14 eV at most).", "host": {"name": "ZrB₂", "structure": "AlB₂ type", "space_group": "P6/mmm (191)", "r²SCAN lattice constants, Å": [3.168, 3.168, 3.551], "r²SCAN bulk modulus, GPa": 243, "supercell": "192 sites, at least 12.67 Å from their images", "formation energy, eV per atom": {"r²SCAN": -1.07, "PBEsol": -1.08, "RPBE": -1.0, "optB86b-vdW": -1.05}, "r²SCAN mean Bader charges, e": {"Zr": 1.65, "B": -0.83}, "r²SCAN chemical potentials, in eV from the pure elements'": {"Zr-rich": {"Zr": 0.0, "B": -1.6}, "B-rich": {"Zr": -3.2, "B": 0.0}}}, "values": {"migration barrier, eV": {"r²SCAN": 4.52, "PBEsol": 4.57, "RPBE": 4.28, "optB86b-vdW": 4.45, "HSE06": 4.64}, "vacancy's formation energy, eV": {"against pure Zr": {"r²SCAN": 5.22, "PBEsol": 5.71, "RPBE": 5.01, "optB86b-vdW": 5.39}, "Zr-rich": {"r²SCAN": 5.22, "PBEsol": 5.71, "RPBE": 5.01, "optB86b-vdW": 5.39}, "B-rich": {"r²SCAN": 2.02, "PBEsol": 2.47, "RPBE": 2.02, "optB86b-vdW": 2.24}}, "activation energy with equilibrium vacancies, eV": {"Zr-rich": {"r²SCAN": 8.55, "PBEsol": 9.34, "RPBE": 8.31, "optB86b-vdW": 8.82}, "B-rich": {"r²SCAN": 5.35, "PBEsol": 6.09, "RPBE": 5.32, "optB86b-vdW": 5.66}}, "binding energy of the lowest pair, eV": {"r²SCAN": 1.2, "PBEsol": 0.94, "RPBE": 0.98, "optB86b-vdW": 1.03}, "activation energy at a fixed concentration of vacancies, eV": {"r²SCAN": 3.32, "PBEsol": 3.63, "RPBE": 3.3, "optB86b-vdW": 3.43}, "r²SCAN binding energy of a pair 5.49 Å apart, partly with the quicker settings, eV": -0.06, "the path's highest hop that moves the guest": {"in which": "an atom of Zr moves 3.07 Å and the guest moves 1.58 Å", "its top over the lowest pair, eV": {"r²SCAN": 4.52, "PBEsol": 4.57, "RPBE": 4.28, "optB86b-vdW": 4.45, "HSE06": 4.64}}, "directions": "That barrier is for travel within the (0 0 1) plane or any equivalent. A vacancy that goes further than 5.8 Å from the guest wasn't tried, and might open more directions at that barrier.", "migration barrier in all three dimensions (an upper bound), eV": {"r²SCAN": 8.35, "PBEsol": 8.48, "RPBE": 7.93, "optB86b-vdW": 8.35}, "agreement": "r²SCAN, PBEsol, RPBE and optB86b-vdW put the migration barrier from 4.28 to 4.57 eV, a spread of 6% of r²SCAN's value."}, "rates": {"about": "Each is log₁₀ of a rate in s⁻¹, as ν exp(−E/kT) with that functional's energy. ν is 4.8 THz, the frequency in a sine-shaped well of the limiting hop's r²SCAN height, length and mass. That leaves out the entropy and the number of equivalent hops, which can add two or more decades, and an error of 0.1 eV is 0.75 decades at 400 °C.", "one pair's passages over the highest saddle": {"100 °C": {"r²SCAN": -48.3, "PBEsol": -49.0, "RPBE": -45.1, "optB86b-vdW": -47.5}, "400 °C": {"r²SCAN": -21.1, "PBEsol": -21.5, "RPBE": -19.4, "optB86b-vdW": -20.7}, "800 °C": {"r²SCAN": -8.5, "PBEsol": -8.8, "RPBE": -7.4, "optB86b-vdW": -8.2}}}, "the lowest form, in r²SCAN": {"form": "The guest lies off the sites, 1.56 Å from the nearest. Empty sites: Zr (1.6 Å from the guest), Zr (1.6 Å from the guest).", "guest's nearest atoms' distances, Å": {"B": [2.03, 2.03, 2.03, 2.03]}, "guest's Bader charge, e": 1.28, "guest's Bader volume, Å³": 11.7, "guest's moment, μB": 0.0, "relaxation volume, Å³": -4.1, "atoms around the guest (x y z from it, Å)": "B 0.02 0.93 -1.81; B 0.02 -0.93 -1.81; B 0.02 -0.93 1.81; B 0.02 0.93 1.81; Zr 0.02 -2.69 0.00; Zr 0.02 2.69 0.00; B -1.58 -1.81 -1.79; B -1.58 -1.81 1.79; B -1.58 1.81 -1.79; B -1.58 1.81 1.79; B 1.62 1.81 -1.79; B 1.62 1.81 1.79; B 1.62 -1.81 -1.79; B 1.62 -1.81 1.79"}, "the highest saddle, in r²SCAN": {"on a hop in which": "an atom of Zr moves 3.07 Å and the guest moves 1.58 Å", "guest's nearest atoms' distances, Å": {"B": [2.22, 2.22, 2.41, 2.41, 2.43, 2.43, 2.8, 2.8, 2.83, 2.83], "Zr": [2.6, 2.72, 2.74]}, "guest's Bader charge, e": 0.44, "guest's Bader volume, Å³": 12.2, "guest's moment, μB": 0.0, "relaxation volume, Å³": -0.5, "atoms around the guest (x y z from it, Å)": "B 0.02 -1.29 1.80; B 0.02 -1.29 -1.80; B -1.54 -0.37 1.81; B -1.54 -0.37 -1.81; B 1.58 -0.37 1.81; B 1.58 -0.37 -1.81; Zr 0.03 2.60 0.00; Zr -1.57 -2.22 0.00; Zr 1.61 -2.21 0.00; B -1.52 1.49 1.83; B -1.52 1.49 -1.83; B 1.56 1.49 1.83; B 1.56 1.49 -1.83; Zr -3.03 0.59 0.00; Zr 3.07 0.59 0.00; B 0.02 2.37 2.15; B 0.02 2.37 -2.15"}, "path": {"about": "Energies here are r²SCAN's with the quicker settings, over form A, which is the lowest with the final ones. These hops can be repeated without end, and each round advances the guest by 1.58 Å along [1 1 0] on average.", "forms": {"A": {"energy, eV": 0.0, "form": "The guest lies off the sites, 1.56 Å from the nearest. Empty sites: Zr (1.6 Å from the guest), Zr (1.6 Å from the guest)."}}, "hops": [{"from": "A", "to": "A", "in which": "an atom of Zr moves 3.07 Å and the guest moves 1.58 Å", "top, eV": 4.45}]}, "run_times": ["r²SCAN relaxation of the perfect supercell, in our DFT code (192 atoms): 78 s on 16 vCPUs (AMD EPYC).", "r²SCAN single points at the full cutoff, on the fine mesh with a search for lower electronic states, and on the coarse mesh, in our DFT code, 6 runs (191 to 192 atoms): 706 to 1,025 s each on 16 vCPUs (AMD EPYC, Intel Xeon).", "single points in PBEsol, RPBE, optB86b-vdW, in our DFT code, 4 runs (191 to 192 atoms): 128 to 564 s each on 8 vCPUs (AMD EPYC, Intel Xeon).", "relaxations of a reference crystal or molecule in each functional, in our DFT code, 8 runs (2 to 36 atoms): 5 to 49 s each on 8 vCPUs (AMD EPYC).", "a search for forms and paths with the learned potential PET-OMat-S 1.0, which only proposes structures (191 atoms): 2,822 s on 8 vCPUs (AMD EPYC).", "a stretch of the search for the lowest path, which is many r²SCAN relaxations and elastic bands, in our DFT code, 4 runs (191 atoms): 10 to 3,706 s each on 16 vCPUs (AMD EPYC, Intel Xeon).", "single points in HSE06, in our DFT code (191 atoms): 2,971 s on 32 vCPUs (AMD EPYC 9755).", "a search for single sites' forms with the learned potential PET-OMat-S 1.0, which only proposes structures, 2 runs (191 to 192 atoms): 142 to 496 s each on 4 vCPUs (AMD EPYC, Intel Xeon).", "r²SCAN relaxations of one site, in our DFT code, 2 runs (191 to 192 atoms): 77 to 137 s each on 8 vCPUs (AMD EPYC)."]}